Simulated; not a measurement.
{"formula": "LaMgCu2Ge2", "space_group": "P-3m1", "property": "relaxed structure and formation energy", "method": {"name": "r²SCAN", "program": "dft", "known_error": "On alloys and other crystals with few anions or none in our tests, it missed measured formation enthalpies by 0.05 eV per atom and volumes by 1.5% on average. Its competing phases and elements may have used any of our builds. Put on one zero, their energies agreed within 0.13 meV per atom in nine of ten, but about one magnetic run in fifty ended in another state."}, "notes": ["A learned potential took the relaxation's first steps, and DFT finished it. No distortion of lower symmetry was looked for, except any that an order of spins or orbitals brings, so the crystal may be unstable against one.", "The hull is built from a list of measured and predicted phases of these elements, in the same method. Most of those were relaxed by a learned potential and then loosely by DFT, which in a few left the potential's cell as it was.", "In our tests the cohesive energies of 22 transition metals missed by 0.4 eV per atom on average, and a compound carries its elements' errors in proportion.", "The states at the Fermi level are averaged over about 0.1 eV.", "The formation energy is relative to double hcp La, hcp Mg, fcc Cu and diamond Ge.", "Our list of phases has no other structure of this formula, so none was compared."], "values": {"formation_energy_eV_per_atom": -0.525, "energy_above_hull_meV_per_atom": 12, "cohesive_energy_eV_per_atom": 4.06, "band_gap_eV": 0.0, "states_at_fermi_level_per_eV_per_atom": 0.37, "unenhanced_sommerfeld_coefficient_mJ_per_K2_per_mol_of_atoms": 0.88, "density_g_per_cm3": 6.53, "volume_Å3_per_atom": 18.47, "magnetic_order": "none", "dimensions_of_bonding": 3, "is_polar": false, "nearest_neighbours_Å": {"Cu–Ge": 2.47, "Mg–Cu": 2.72, "La–Ge": 3.14}, "neighbours": {"La": "6 Ge at 3.14 Å and 6 Cu at 3.40 Å", "Mg": "6 Cu at 2.72 Å and 6 Ge at 2.92 Å", "Cu": "4 Ge (3 at 2.47 and 1 at 2.83 Å), 3 Mg at 2.72 Å and 3 La at 3.40 Å", "Ge": "4 Cu (3 at 2.47 and 1 at 2.83 Å), 3 Mg at 2.92 Å and 3 La at 3.14 Å"}, "shortest_distances_of_other_pairs_Å": {"Cu–Cu": 3.45, "La–Mg": 3.6}, "lowest_mixture_of_other_formulas": [{"formula": "LaCu2Ge2", "space_group": "I4/mmm", "share_of_atoms": 0.577, "formation_energy_eV_per_atom": -0.601, "structure_is_from": "the Materials Project"}, {"formula": "La4Mg5Ge6", "space_group": "Cmc2_1", "share_of_atoms": 0.192, "formation_energy_eV_per_atom": -0.749}, {"formula": "MgCu2", "space_group": "Fd-3m", "share_of_atoms": 0.154, "formation_energy_eV_per_atom": -0.126, "structure_is_from": "the Materials Project"}, {"formula": "Mg2Ge", "space_group": "Fm-3m", "share_of_atoms": 0.077, "formation_energy_eV_per_atom": -0.351, "structure_is_from": "the Materials Project"}], "energy_above_that_mixture_meV_per_atom": 12}, "structure": {"cell": {"a": 4.218, "c": 7.192}, "sites": [["La", "1a", 0, 0, 0], ["Mg", "1b", 0, 0, 0.5], ["Cu", "2d", "1/3", "2/3", 0.3301], ["Ge", "2d", "1/3", "2/3", 0.7236]], "relaxed_in": "r²SCAN", "before_relaxation": {"source": "a calculated one from the Alexandria database", "space_group": "P-3m1", "cell": {"a": 4.258, "c": 7.175}, "sites": [["La", "1a", 0, 0, 0], ["Mg", "1b", 0, 0, 0.5], ["Cu", "2d", "1/3", "2/3", 0.3245], ["Ge", "2d", "1/3", "2/3", 0.7273]]}}, "notes_on_the_results": {"notes": ["No lower state came from starting with parallel spins."]}, "run_times": {"relaxation_and_ground_state": ["The learned potential PET-MAD, first guess at the structure, which DFT may not use (6 atoms): 15 s on 4 vCPUs (AMD EPYC).", "r²SCAN single point, 5 runs (6 atoms): from 7 s (375 k-points, light settings) to 13 s (972 k-points) on 4 vCPUs (AMD EPYC), summing to 51 s.", "r²SCAN relaxation (6 atoms, 450 k-points, 6 steps): 18 s on 4 vCPUs (AMD EPYC).", "r²SCAN relaxation (6 atoms, 972 k-points, 4 steps): 10 s on 16 vCPUs (AMD EPYC).", "r²SCAN single point with band energies (6 atoms, 450 k-points, bands at 238 k-points): 23 s on 4 vCPUs (AMD EPYC).", "Together these used 9.8 vCPU-minutes."]}}